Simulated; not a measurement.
{"formula": "Y2Fe17N3", "space_group": "R-3m", "property": "orbital make-up of the electronic states", "method": {"name": "r²SCAN, with Löwdin's projections of the states", "program": "our DFT code", "known_error": "In our tests on 61 crystals, our DFT code and VASP agreed within 0.05 eV on a centre and 1 point on a share nine times in ten, but another choice of orbitals often changes a share by 10 to 60% of itself, and typically moves a centre by 0.1 eV, or by 0.3 for an early metal's d and 0.7 for a metal's p."}, "notes": ["Our DFT code projects the states on free atoms' orbitals, made orthogonal by Löwdin's method, and our own script averages over energy, so counts and shares are approximate.", "A shell's centre is the mean energy of the middle 80% of its filled states, over all its element's atoms, and its marks are the means around their 10% and 90% points. Its count includes its share of the bonds, so a formally empty shell has one too.", "What a shell has below the lowest energy that is counted, as in the 2s bands of N, O and F, is left out, so its count can be short.", "Energies are from the Fermi level, and states are counted down to −12 eV. A shell may have gaps between its marks, so its centre is a mean and needn't be a level. Weight in a distant band can pull a mark far out, and the centre too.", "Densities of states are of both spins, and are converged to about 5%, except beside narrow peaks and in dips. Those at the Fermi level are averaged over about 0.1 eV, so beside a steep edge they take in its tail.", "The rest of the states lies in shells that aren't named, such as most elements' outer s, or in no orbital, as between the atoms. Most metals' empty p shells aren't projected on, so their neighbours' counts and shares take in part of that weight.", "The d shell of Y is wide enough to take in part of the neighbours' states, so its weight in the filled states and at the Fermi level can be too high.", "The remaining notes are on the crystal's structure and ground state.", "r²SCAN can give a metal moments that are too large, or that the real one lacks, and can choose the wrong order.", "r²SCAN puts the magnetic metals Cr, Fe and Co too low in energy beside many of their compounds, so this crystal's energy above the hull may be too high."], "values": {"filled_shells": {"Y 4d": {"electrons_per_atom": 2.1, "centre_eV": -2.65, "lower_mark_eV": -6.4, "upper_mark_eV": -0.6}, "Fe 3d": {"electrons_per_atom": 6.7, "centre_eV": -2.69, "lower_mark_eV": -4.8, "upper_mark_eV": -1.0}, "N 2p": {"electrons_per_atom": 4.3, "centre_eV": -5.56, "lower_mark_eV": -7.1, "upper_mark_eV": -1.8}}, "states_at_the_fermi_level_per_eV_per_atom": 0.41, "mean_states_per_eV_per_atom_in_ranges_from_the_fermi_level": {"−1.5 to 0 eV": 0.97, "−0.3 to 0 eV": 0.39, "0 to 0.3 eV": 0.43, "0 to 1.5 eV": 0.63}, "shares_at_the_fermi_level_percent": {"Fe 3d": 63, "N 2p": 9, "Y 4d": 7, "the rest": 21}, "states_at_the_fermi_level_per_eV_per_atom_of_its_element": {"Y 4d": 0.32, "Fe 3d": 0.34, "N 2p": 0.26}}, "structure": {"cell": {"a": 8.686, "c": 12.593}, "sites": [["Y", "6c", 0, 0, 0.341], ["Fe", "6c", 0, 0, 0.0959], ["Fe", "9d", 0.5, 0, 0.5], ["Fe", "18f", 0.2829, 0, 0], ["Fe", "18h", 0.1625, 0.8375, 0.18], ["N", "9e", 0.5, 0, 0]], "relaxed_in": "r²SCAN", "starting_structure": "a calculated one from the Materials Cloud three-dimensional crystals database, as copied in the data set Massive Atomic Diversity"}, "ground_state": {"method": "r²SCAN", "program": "our DFT code", "energy_above_hull_meV_per_atom": 116, "magnetic_order": "ferromagnetic"}, "notes_on_the_results": {"notes": ["Within 1.5 eV of the Fermi level the density of states, per eV and atom and averaged over about 0.1 eV, is highest (1.70) at −1.25 eV. Within 1.5 eV of the Fermi level it is lowest (0.35) at −0.15 eV."]}, "run_times": {"this_property": ["Our DFT code, r²SCAN single point with density of states (22 atoms, 6×6×6 k-mesh, 10×10×10 k-mesh for the density of states, spin-polarised): 98 s on 16 vCPUs (AMD EPYC)."]}}